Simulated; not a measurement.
{"formula": "SrGa2O4", "space_group": "P2_1/c", "property": "vacancy", "of": {"defect": "Ga vacancy", "charge": 0}, "method": {"name": "r²SCAN supercell, relaxed in a fixed cell", "program": "dft", "known_error": "In 25 pure metals the vacancy's energy was 0.3 eV from the measured one on average and up to 1.1 eV off, and five vacancies other than O's in compounds with a gap were 0.2 to 1.1 eV too low; no alloy or metallic compound was checked, and of magnetic compounds only two oxides, whose O vacancies were 0.3 and 0.9 eV too high."}, "notes": ["Only the neutral defect was calculated, though in a crystal with a gap a charged one may cost less.", "An element's sites are numbered in the order in which the structure lists them.", "The remaining notes are on the crystal's structure and ground state.", "The gap in r²SCAN is typically 20 to 30% too narrow, by our tests."], "values": {"formation_energy_with_its_atom_put_in_its_element_eV": null, "element_as": null, "change_of_net_moment_muB": null}, "structure": {"cell": {"a": 8.387, "b": 8.99, "c": 10.687, "beta": 93.98}, "sites": [["Sr", "4e", 0.0041, 0.2119, 0.3692], ["Sr", "4e", 0.4639, 0.7374, 0.151], ["Ga", "4e", 0.1777, 0.0559, 0.1402], ["Ga", "4e", 0.2201, 0.5645, 0.3697], ["Ga", "4e", 0.2945, 0.1078, 0.6206], ["Ga", "4e", 0.3043, 0.5948, 0.8901], ["O", "4e", 0.0212, 0.0114, 0.8203], ["O", "4e", 0.1524, 0.2439, 0.076], ["O", "4e", 0.2173, 0.5647, 0.0419], ["O", "4e", 0.2261, 0.7495, 0.2926], ["O", "4e", 0.2594, 0.5859, 0.5395], ["O", "4e", 0.2829, 0.0792, 0.2983], ["O", "4e", 0.3516, 0.0585, 0.7859], ["O", "4e", 0.4903, 0.161, 0.5669]], "relaxed_in": "r²SCAN", "starting_structure": "a calculated one from the Materials Project"}, "ground_state": {"method": "r²SCAN", "program": "dft", "energy_above_hull_meV_per_atom": 0, "magnetic_order": "none"}, "notes_on_the_results": {"notes": ["Its energy isn't settled. Of the 74 atoms over 5.0 Å away, it moves 2 by more than the 0.5 Å that is allowed. The largest such move is O's 0.57 Å, so the supercell may be too small for it, or the crystal unstable. In a supercell of 112 atoms that repeats every 12.3 Å, the calculation gave 8.95 eV for the vacancy on Ga2, against α-Ga (space group Cmce). The cell's net moment changed by 1.00 μB. A lone vacancy's energy in this crystal may be very different, so nothing here counts as a value. A learned potential (PET-OMat) gave DFT its first guess. 24 further starting structures for DFT, on three of the sites, had a new bond between two of the vacancy's anions, or one anion moved into the empty site. Those gave no clearly lower form."]}, "run_times": {"this_property": ["The learned potential PET-OMat, relaxations of a supercell with a vacancy (111 atoms, 4 defect positions): 3.2 min on 16 vCPUs (Intel Xeon).", "r²SCAN relaxation in a fixed cell, 73 runs (9 k-points): from 80 s (111 atoms, 8 steps) to 18 min (111 atoms, 29 steps) on 16 vCPUs, summing to 8.0 h.", "r²SCAN single point, 81 runs: from 18 s (56 atoms, 18 k-points) to 8.2 min (111 atoms, 12 k-points, spin-polarised) on 16 vCPUs, summing to 4.0 h.", "Together these used 193 vCPU-hours.", "Its runs, timed or not, include those on the perfect crystal, but not any shared ones behind its element's energy."]}}